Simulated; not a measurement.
{"formula": "WS2", "space_group": "P-6m2", "property": "Raman spectrum", "method": {"name": "harmonic modes at Γ, from force constants by displacements in r²SCAN+rVV10, and Born charges and Raman tensors by perturbation theory in r²SCAN, with Placzek's formula for a powder's areas at 532 nm and 300 K, off resonance", "program": "The DFT code, with our own scripts for the modes, their symmetries and their areas", "known_error": "In our tests on 40 insulators, half of 110 measured Raman lines were met within 1.4%, and nine in ten within 7%; the line of largest area was the one that is measured strongest in 8 of 10 crystals (whose spectra we took from memory), and no efficiency was set against a measured one."}, "notes": ["Strongest means of largest area. Widths aren't calculated, and a narrow line may stand taller.", "Only a few kinds of bond are examined in naming a mode's motion, so it may also stretch others.", "Polar modes are given at their transverse frequencies, with only the Raman area that is scattered within about 15 cm⁻¹ of those. Their longitudinal and oblique waves scatter at other frequencies, and are left out of the lines, the total and the shares.", "Stability away from Γ wasn't calculated.", "The values leave out spin–orbit coupling.", "The remaining notes are on the crystal's structure and ground state.", "The gap in r²SCAN+rVV10 is typically 20 to 30% too narrow, by our tests."], "caution": "Some of these results are doubtful; see the notes after them.", "values": {"lines_allowed_by_symmetry": 12, "strongest_line_cm-1": 356, "strongest_line_percent_of_area": 55, "strongest_line_efficiency_1e-9_per_cm_per_sr": 1600, "total_efficiency_1e-9_per_cm_per_sr": 2800, "lines": [{"frequency_cm-1": 5, "symmetry": "E″", "area_percent_of_strongest": null, "kinetic_energy_and_motion": "W 74%, S 26%"}, {"frequency_cm-1": 22, "symmetry": "E′", "area_percent_of_strongest": null, "kinetic_energy_and_motion": "W 74%, S 26%"}, {"frequency_cm-1": 33, "symmetry": "A1′", "area_percent_of_strongest": null, "kinetic_energy_and_motion": "W 75%, S 25%"}, {"frequency_cm-1": 296, "symmetry": "E″", "area_percent_of_strongest": "<1", "kinetic_energy_and_motion": "S 100%"}, {"frequency_cm-1": 297, "symmetry": "E′", "area_percent_of_strongest": "<1", "kinetic_energy_and_motion": "S 100%"}, {"frequency_cm-1": 297, "symmetry": "E″", "area_percent_of_strongest": "<1", "kinetic_energy_and_motion": "S 100%"}, {"frequency_cm-1": 356, "symmetry": "E″", "area_percent_of_strongest": "<1", "kinetic_energy_and_motion": "S 74%, W 26%; stretches W–S"}, {"frequency_cm-1": 356, "symmetry": "E′", "area_percent_of_strongest": 20, "kinetic_energy_and_motion": "S 74%, W 26%; stretches W–S"}, {"frequency_cm-1": 356, "symmetry": "E′", "area_percent_of_strongest": 100, "kinetic_energy_and_motion": "S 74%, W 26%; stretches W–S"}, {"frequency_cm-1": 422, "symmetry": "A1′", "area_percent_of_strongest": "<1", "kinetic_energy_and_motion": "S 100%; stretches W–S"}, {"frequency_cm-1": 426, "symmetry": "A1′", "area_percent_of_strongest": 62, "kinetic_energy_and_motion": "S 100%; stretches W–S"}, {"frequency_cm-1": 441, "symmetry": "A1′", "area_percent_of_strongest": "<1", "kinetic_energy_and_motion": "S 75%, W 25%; stretches W–S"}], "optical_modes_by_where_symmetry_allows_them": {"Raman": "4A1′ + 4E″", "infrared": "4A2″", "Raman and infrared": "4E′"}, "mean_electronic_permittivity": 10.16}, "measured": ["Measured on WS2 (3R, R3m): electronic permittivity 6.8 (along c, 77 K, derived from reflectance at 0.83 um, liquid-nitrogen temperature).", "Measured on WS2 (3R, R3m): electronic permittivity 6.8 (along c, from reflectance at 0.83 um, at liquid-nitrogen temperature).", "Measured on WS2 (3R, R3m): electronic permittivity 19 (in the basal plane, 298 K, derived from reflectance at 0.83 um)."], "structure": {"cell": {"a": 3.169, "c": 19.319}, "sites": [["W", "1a", 0, 0, 0], ["W", "2h", "1/3", "2/3", 0.3233], ["S", "2g", 0, 0, 0.2424], ["S", "2g", 0, 0, 0.4042], ["S", "2h", "1/3", "2/3", 0.0809]], "relaxed_in": "r²SCAN+rVV10", "starting_structure": "a calculated one from the Alexandria database"}, "ground_state": {"method": "r²SCAN+rVV10", "program": "dft", "energy_above_hull_meV_per_atom": 8, "magnetic_order": "none"}, "notes_on_the_results": {"notes": ["Its lines under 50 cm⁻¹ aren't counted among the strongest, in the shares or in the efficiencies. They lie close to the laser's own line, and their areas go nearly as the inverse square of an unsure frequency. As calculated, and in percent of the strongest line above 50 cm⁻¹, those areas are 63 at 5, 7 at 22 and 4 at 33 cm⁻¹.", "A spectrum might not resolve the strongest and the lines at 355.7 and 355.9 cm⁻¹. As one line, they would have an efficiency of 1863 × 10⁻⁹ per cm and steradian, but only vibrations that symmetry makes equal count as one line here.", "For the three strongest lines above 50 cm⁻¹, the sites with at least 15% of the kinetic energy are: S1 (29%), S2 (29%), W2 (20%) and S3 (17%) in the E′ line at 356 cm⁻¹; S3 (41%), S2 (31%) and S1 (28%) in the A1′ line at 426 cm⁻¹; S3 (57%) and W1 (20%) in the E′ line at 356 cm⁻¹. An element's sites are numbered in the structure's order.", "With a least direct gap of only 1.91 eV in r²SCAN+rVV10, the Raman strengths are rough, and in our test a gap of 1.2 eV gave ZnO the wrong strongest line. They grow fast as a gap narrows, so any error in the gap shows in them, and a laser of 2.33 eV that is near the real gap, or above it, gives other strengths, by resonance.", "The lowest frequency is too near zero to tell whether the crystal would distort, since for such a vibration a real one under 20 cm⁻¹ can't be told from an imaginary one.", "The remaining notes are on the crystal's structure and ground state.", "In a separate calculation of its elastic constants at 0 K, a strain lowered the structure's energy, so it came out mechanically unstable. These values are for it undistorted.", "The crystal lies 8 meV per atom above another structure of this formula, a measured one (COD 9012191) in space group P6_3/mmc."]}, "run_times": {"this_property": ["r²SCAN+rVV10 finite-difference Γ-point phonons with their ground state (9 atoms, 162 k-points): 37 s on 16 vCPUs (AMD EPYC).", "r²SCAN DFPT permittivity and Born charges with their ground state (9 atoms, 162 k-points, further k-points of its own for the field's response): 20 s on 16 vCPUs (AMD EPYC).", "r²SCAN DFPT Raman tensors and χ⁽²⁾ with their ground state (9 atoms, 98 k-points, 288-point k-mesh for the density and further k-points of its own for the field's response): 2.0 min on 16 vCPUs (AMD EPYC).", "Together these used 47 vCPU-minutes."]}}